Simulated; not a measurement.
{"formula": "Cu2In2Te3S", "space_group": "C2", "property": "point defect", "of": {"defect": "F on S's site"}, "method": {"name": "HSE06 supercell at one k-point, with the atoms held where r²SCAN+rVV10 left them after a search in PBEsol, and corrected for its size", "program": "VASP 6.6.1, with our DFT code for the band gap and the permittivities, and pydefect 0.10.1 for the correction", "known_error": "Twenty donors' levels were 0.13 eV from measured ones on average, but the eight deeper than 0.1 eV were 0.3 off and the worst 1.2."}, "notes": ["Only the nearest neighbours are listed, so longer bonds may be left out.", "The remaining notes are on the crystal's structure and ground state.", "r²SCAN+rVV10 puts Cu's and Ag's filled d levels too high, so such a compound's gap is typically 0.6 to 1.1 eV too narrow, and can close.", "With spin–orbit coupling a gap in r²SCAN+rVV10 is usually too narrow, so it needn't be nearer the real one than the gap without."], "caution": "Some of these results are doubtful; see the notes after them.", "values": {"host_band_gap_eV": 0.99, "stable_charges": null, "transition_levels": [{"charges": "+1/-1", "above_valence_band_eV": null, "below_conduction_band_eV": null}]}, "structure": {"cell": {"a": 13.473, "b": 6.014, "c": 6.04, "beta": 116.6}, "sites": [["Cu", "4c", 0.1131, 0, 0.8351], ["In", "4c", 0.1203, 0.4564, 0.3844], ["Te", "2a", 0, 0.759, 0], ["Te", "4c", 0.2492, 0.7257, 0.7884], ["S", "2b", 0, 0.2036, 0.5]], "relaxed_in": "r²SCAN+rVV10", "starting_structure": "a calculated one from the Open Quantum Materials Database"}, "ground_state": {"method": "r²SCAN+rVV10", "program": "our DFT code", "energy_above_hull_meV_per_atom": 20, "magnetic_order": "none"}, "notes_on_the_results": {"notes": ["Charges from +1 to −3 were calculated, in a supercell of 48 atoms whose images lie 11.3 Å apart. There, at one mean-value k-point, away from Γ, VASP relaxed 19 defect structures with PBEsol, and then, with r²SCAN+rVV10, the best at each charge that the defect held. A relaxation stops, often at its first step in the second functional, once it is predicted to gain under 4 meV more in the first or 8 meV in the second, and that gain is counted. One that runs out of steps may have up to 50 meV left. The size correction (after Kumagai and Oba) uses a static permittivity of 12.5 to 13.7 by axis, from our DFT code's perturbation theory with r²SCAN. That functional gives this crystal a direct gap of only 0.45 eV, so the permittivity is a rough one, from a coarse k-mesh that avoids the points of high symmetry.", "VASP then ran HSE06 on three of the defect's structures and on the perfect cell, with the atoms held. Those are the states that were stable in r²SCAN or might become so, and the hybrid hasn't tested any other charge. The valence-band top is the perfect cell's highest level, moved by r²SCAN's step from its k-point to the true top, and the gap of 1.0 eV is HSE06's by our DFT code. These values leave out spin–orbit coupling, which narrows the ground state's gap by 0.12 eV.", "As the Fermi level rises through the gap, the defect's charge seems to go from +1 to −1. (+1/−1) isn't settled: at a charge of 0, not every starting structure settled in the search for a distortion that traps its electron. Whatever that state's energy, the charges +1 and −1 cross 0.67 eV above the valence-band top and 0.32 eV below the conduction-band bottom, so the donor level is at least that deep. The charge of −1 may not be stable at all, since the state at a charge of 0 may lie lower.", "Counting from the valence-band top, the study from r²SCAN+rVV10's energies, in the same gap, has (+1/−1) unsettled at 0.51 eV.", "At a charge of +1, it has 2 In at 2.17 Å, where S had 2 Cu at 2.27 Å and 2 In at 2.54 Å (of which 2 Cu are now 3.53 to 3.61 Å away), and lies 0.8 Å off the site, and 2 Cu atoms have moved 0.8 Å away from the defect's site. At a charge of −1, it has 2 Cu at 2.15 Å and 1 In at 2.28 Å, where S had 2 Cu at 2.27 Å and 2 In at 2.54 Å (of which 1 In is now 3.17 Å away), and lies 1.1 Å off the site, and one In atom has moved 0.7 Å towards the defect's site.", "Not every starting structure settled in the search for a distortion that traps an electron at a charge of +1, so a lower state at a charge of 0 may have been missed.", "These further numbers aren't settled. By HSE06's own states, at +1, 0 and −1, (+1/0) lies 0.09 eV inside the conduction band."]}, "run_times": {"this_property": ["Our DFT code, r²SCAN single point, 2 runs (8 atoms): 14 s (50 k-points) and 20 s (200 k-points) on 4 vCPUs.", "Our DFT code, r²SCAN single point with band energies, 3 runs (8 atoms): from 10 s (5×5×5 k-mesh, bands at 4 k-points) to 40 s (96 k-points, bands at 194 k-points) on 4 vCPUs, summing to 67 s.", "Our DFT code, HSE06 single point with band energies (8 atoms, 75 k-points, bands at 1 k-point): 2.0 min on 16 vCPUs (Intel Xeon).", "Our DFT code, HSE06 single point (8 atoms, 75 k-points): 62 s on 16 vCPUs (AMD EPYC).", "Our DFT code, r²SCAN DFPT permittivity and Born charges with their ground state (8 atoms, 48 k-points): 6.6 min on 4 vCPUs (AMD EPYC 9R45).", "Our DFT code, r²SCAN DFPT Γ-point phonons with their ground state (8 atoms, 48 k-points): 29 min on 4 vCPUs (AMD EPYC 9R45).", "pydefect, finite-size charge corrections, 25 runs: 2 to 3 s each on 4 vCPUs (AMD EPYC), summing to 51 s.", "Its runs, timed or not, include those on the perfect crystal, and the semilocal search for the defect's structures."]}}